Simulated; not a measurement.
{"formula": "Sc6CoRu5", "space_group": "Immm", "property": "relaxed structure and formation energy", "method": {"name": "r²SCAN", "program": "dft", "known_error": "On magnetic metals in our tests, it missed measured formation enthalpies by 0.08 eV per atom and volumes by 2% on average. Its competing phases and elements may have used any of our builds. Put on one zero, their energies agreed within 0.13 meV per atom in nine of ten, but about one magnetic run in fifty ended in another state."}, "notes": ["A learned potential took the relaxation's first steps, and DFT finished it. No distortion of lower symmetry was looked for, except any that an order of spins or orbitals brings, so the crystal may be unstable against one.", "The hull is built from a list of measured and predicted phases of these elements, in the same method. Most of those were relaxed by a learned potential and then loosely by DFT, which in a few left the potential's cell as it was.", "In our tests the cohesive energies of 22 transition metals missed by 0.4 eV per atom on average, and a compound carries its elements' errors in proportion.", "The states at the Fermi level are averaged over about 0.1 eV.", "A label such as Sc1 counts that element's sites, in the structure's order.", "The formation energy is relative to hcp Sc (ferromagnetic in r²SCAN, unlike the real metal; the moments lower that metal by about 40 meV per Sc atom), ferromagnetic fcc Co (lower in r²SCAN than its usual form) and hcp Ru.", "Our list of phases has no other structure of this formula, so none was compared.", "r²SCAN puts the magnetic metals Cr, Fe and Co too low in energy beside many of their compounds, so one that has been made can seem unstable, most of all where that element is among its competing phases. In our tests, the formation energies of CoSb, Co₂P, Zr₂Co, HfCo₂, FeGe, FeSi and Cr₃Si lay about 0.1 to 0.2 eV per atom above measured ones, but those of Pt's alloys with Cr or Fe (CrPt₃, FePt, FePt₃ and Fe₃Pt) lay about as far below.", "r²SCAN can give a metal moments that are too large, or that the real one lacks, and can choose the wrong order."], "values": {"formation_energy_eV_per_atom": -0.52, "energy_above_hull_meV_per_atom": 6, "cohesive_energy_eV_per_atom": 5.55, "band_gap_eV": 0.0, "states_at_fermi_level_per_eV_per_atom": 0.64, "unenhanced_sommerfeld_coefficient_mJ_per_K2_per_mol_of_atoms": 1.52, "density_g_per_cm3": 7.12, "volume_Å3_per_atom": 16.21, "magnetic_order": "antiferromagnetic", "kind_of_order_is_decided_in_this_method": true, "net_moment_μB_per_formula_unit": 0.0, "dimensions_of_bonding": 3, "is_polar": false, "nearest_neighbours_Å": {"Sc–Ru": 2.74, "Sc–Co": 2.77}, "neighbours": {"Sc1": "6 Ru (2 at 2.74, 2 at 2.75 and 2 at 2.76 Å), 2 Co at 2.77 Å and 6 Sc (1 at 3.17, 4 at 3.20 and 1 at 3.21 Å)", "Sc2": "7 Ru (1 at 2.75, 2 at 2.76 and 4 at 2.77 Å), 1 Co at 2.77 Å and 6 Sc (3 at 3.17 and 3 at 3.20 Å)", "Co": "8 Sc at 2.77 Å and 6 Ru (4 at 3.17 and 2 at 3.19 Å)", "Ru1": "8 Sc (4 at 2.76 and 4 at 2.77 Å), 4 Ru at 3.19 Å and 2 Co at 3.19 Å", "Ru2": "8 Sc (2 at 2.74 and 6 at 2.77 Å), 2 Co at 3.17 Å and 4 Ru (2 at 3.19 and 2 at 3.21 Å)", "Ru3": "8 Sc (4 at 2.75 and 4 at 2.76 Å) and 6 Ru (4 at 3.19 and 2 at 3.21 Å)"}, "lowest_mixture_of_other_formulas": [{"formula": "ScRu", "space_group": "Pm-3m", "share_of_atoms": 0.5, "formation_energy_eV_per_atom": -0.559, "structure_is_from": "the Materials Project"}, {"formula": "Sc5Ru4", "space_group": "I4/mmm", "share_of_atoms": 0.375, "formation_energy_eV_per_atom": -0.565, "structure_is_from": "our own calculations"}, {"formula": "ScCo2", "space_group": "Fd-3m", "share_of_atoms": 0.125, "formation_energy_eV_per_atom": -0.275, "structure_is_from": "the Materials Project"}], "energy_above_that_mixture_meV_per_atom": 6}, "structure": {"cell": {"a": 4.512, "b": 6.377, "c": 13.521}, "sites": [["Sc", "4g", 0, 0.2518, 0], ["Sc", "8l", 0, 0.2489, 0.3324], ["Co", "2b", 0, 0.5, 0.5], ["Ru", "2c", 0.5, 0.5, 0], ["Ru", "4i", 0, 0, 0.1646], ["Ru", "4j", 0.5, 0, 0.3334]], "relaxed_in": "r²SCAN", "before_relaxation": {"source": "a calculated one from the Alexandria database", "space_group": "Immm", "cell": {"a": 4.53, "b": 6.409, "c": 13.523}, "sites": [["Sc", "4g", 0, 0.2487, 0], ["Sc", "8l", 0, 0.2506, 0.3336], ["Co", "2b", 0, 0.5, 0.5], ["Ru", "2c", 0.5, 0.5, 0], ["Ru", "4i", 0, 0, 0.1653], ["Ru", "4j", 0.5, 0, 0.3337]]}}, "notes_on_the_results": {"notes": ["The relaxed crystal is itself among the listed phases, one from Alexandria."]}, "run_times": {"relaxation_and_ground_state": ["The learned potential PET-OMat, first guess at the structure, which DFT may not use (12 atoms): 5 s on 4 vCPUs (AMD EPYC).", "r²SCAN single point, 10 runs: from 9 s (12 atoms, 48 k-points, spin-polarised) to 2.8 min (24 atoms, 120 k-points, spin-polarised, light settings) on 4 vCPUs, summing to 8.7 min.", "r²SCAN single point, 2 runs (24 atoms, 120 k-points, spin-polarised, light settings): 19 to 32 s each on 16 vCPUs.", "r²SCAN single point (24 atoms, 288 k-points, spin-polarised): 5 s on one H100 GPU.", "r²SCAN relaxation (12 atoms, 192 k-points, spin-polarised, 5 steps): 98 s on 4 vCPUs (Intel Xeon Platinum 8375C).", "r²SCAN relaxation (24 atoms, 120 k-points, spin-polarised, 4 steps): 6 s on one H100 GPU.", "r²SCAN relaxation (24 atoms, 288 k-points, spin-polarised, 4 steps): 2.0 min on 16 vCPUs (AMD EPYC).", "r²SCAN single point with band energies (24 atoms, 288 k-points, bands at 196 k-points, spin-polarised): 7 s on one H100 GPU.", "Together these used 88 vCPU-minutes and 18 s of an H100."]}}